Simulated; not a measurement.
{"formula": "NaIn3S5", "space_group": "Pbam", "property": "band gap", "method": {"name": "HSE06, without phonons or spin–orbit coupling, but for the values that name the coupling", "program": "dft", "known_error": "In our tests on 150 semiconductors to which it gave 1 to 4 eV, HSE06 missed the measured gap by 0.3 eV on average, and was up to about 1 eV too narrow in ionic ones."}, "notes": ["HSE06's band edges were sought on its k-mesh, at points where the ground state's bands lie at or near their edges, and where its own levels pointed to a narrower gap. So a place that symmetry doesn't fix is usually taken from those bands, and is only rough.", "Coordinates of k are in the reciprocal axes of the conventional cell."], "caution": "The crystal's structure or ground state is in some doubt; see the notes after the results.", "structure": {"cell": {"a": 12.534, "b": 16.222, "c": 3.813}, "sites": [["Na", "4g", 0.2468, 0.1283, 0], ["In", "2a", 0, 0, 0], ["In", "2d", 0, 0.5, 0.5], ["In", "4g", 0.0361, 0.3012, 0], ["In", "4h", 0.2106, 0.8788, 0.5], ["S", "4g", 0.0776, 0.8425, 0], ["S", "4g", 0.1364, 0.444, 0], ["S", "4h", 0.0854, 0.6407, 0.5], ["S", "4h", 0.1386, 0.0257, 0.5], ["S", "4h", 0.1672, 0.2541, 0.5]], "relaxed_in": "r²SCAN", "starting_structure": "a calculated one from the Materials Project"}, "values": {"band_gap_eV": 2.21, "gap_type": "indirect", "valence_top_at": "near k = (0, 0.38, 0.17)", "conduction_bottom_at": "Γ", "least_direct_gap_eV": 2.26, "least_direct_gap_at": "Γ", "band_gap_with_spin_orbit_eV": 2.21}, "ground_state": {"method": "r²SCAN", "program": "dft", "energy_above_hull_meV_per_atom": 3, "band_gap_eV": 1.77, "magnetic_order": "none"}, "notes_on_the_results": {"notes": ["Spin–orbit coupling doesn't change the gap in r²SCAN on this structure, and so is taken not to change HSE06's.", "The remaining notes are on the crystal's structure and ground state.", "Learned potentials relaxed some other structures of this formula and put them higher, and DFT didn't calculate them, so one may still be lower."]}, "run_times": {"this_property": ["HSE06 single point with band energies (36 atoms, 12 k-points, bands at 8 k-points): 56 s on 32 vCPUs (AMD EPYC).", "r²SCAN+SOC single point with band energies (36 atoms, 12 k-points, with a search for the band edges over many further k-points): 54 s on 16 vCPUs (AMD EPYC).", "Together these used 44 vCPU-minutes.", "Of these, the runs added for a study of the band edges with spin–orbit coupling (methods run: r²SCAN+SOC) used 14 vCPU-minutes.", "A calculation may also rest on runs that weren't added for it."]}}